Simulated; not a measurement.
{"material": "amorphous La₀.₈Al₀.₂O₁.₅ on Ge", "family": "amorphous insulators on silicon, germanium and other cubic channels", "design": {"channel": "Ge", "host": "La", "guest": "Al", "share": 0.2, "nitrogen": 0}, "what": "one periodic stack of amorphous La₀.₈Al₀.₂O₁.₅ and Ge(001), with two interfaces", "formula": "Al9La37Ge88O85", "method": "A stack is periodic, with two abrupt interfaces on Ge(001), and has no native oxide, interlayer, hydrogen or fixed charge. The insulator has just enough extra anions to take the electrons of the faces' cut bonds. The insulator was melted and quenched between the faces by the learned potential PET-MAD, with every mass set to 25 u, under restraints that keep the channel whole, its back bonds free of anions, the anions apart and the film unpolarised. Then r²SCAN relaxed it for up to about eight steps at one k-point, with the channel's inner planes held, and lined up the two sides by the potentials at their atoms. The insulator's edges are medians over 6 cells of the glass alone, which PET-MAD quenched and r²SCAN relaxed. They are from PBE0 with 1/ε∞ of exact exchange, in one snapshot of PET-MAD's zero-point and 300 K vibrations. The channel's edges are HSE06's at r²SCAN's lattice, with the valence edge raised as spin–orbit coupling raises r²SCAN's. The code is our DFT code, but for the channel's lattice and spin–orbit shift and the glass's ε∞, which are VASP's.", "check_against_measurements": {"summary": "This method failed its check, against internal photoemission from one group on 12 channels and photoemission from seven groups on silicon. Between channels, a change in the insulator's conduction edge over the channel's valence edge was 0.68 eV off (root mean square), where 0.5 was allowed and predicting no change gives 0.70. A change of insulator was 0.69 eV off for electrons, against 0.64, and 0.87 for holes, against 0.92. Without silica, both were about twice as far off as predicting no change. Against internal photoemission, the conduction edges of insulators other than silica lay 0.5 eV too low on silicon, on average, and 0.5 eV too high on germanium. Barriers for holes were 0.7 eV too high on average, and Al₂O₃'s and HfO₂'s on silicon 0.9 to 2.3 eV too high. Nine of the alloy channels weren't compared, SiGe among them. The channel's gap, which the barrier for electrons subtracts, is unchecked, as are the density, the permittivity and the bonds.", "properties": {}}, "caveats": ["The potential feels no long-range field, and it sets where the ions near the interface end up, and so the interface's dipole. Melting eight pairs again in r²SCAN moved their mean barriers by up to 0.7 eV, and the standard errors leave that out.", "A stack has a gap if r²SCAN gives it over 0.3 eV at its one k-point. The others are averaged in, and the mean is unsound if they are the majority.", "By our own rule, a cell is partly crystallised if its cations' strongest Bragg peak is over half a perfect crystal's. Glassy ones have 0.15 to 0.4 of it, and some lie between.", "The hybrid's gaps of these glasses can miss those of real films by about 2 eV either way. Silica's is 9.9 eV against a measured 8.9 (Afanas'ev and Stesmans, 2000)."], "against_photoemission": "This very pair wasn't compared. In the check's Hf₂La₂O₇ on Ge, the insulator's conduction edge over the channel's valence edge is 0.71 eV above one group's measured value, and the barrier for holes is 0.65 eV below what follows from that group's gap of the insulator. This design may miss by another amount.", "this_stack": {"electron_barrier_ev": 2.782, "hole_barrier_ev": 2.087, "r2scan_gap_at_one_k_point_ev": 0.523}, "mean_of_all_stacks": {"electron_barrier_ev": 2.79, "hole_barrier_ev": 2.079, "percent_with_a_gap": 70.0}, "partly_crystallised": false, "strongest_bragg_peak_of_the_cations": 0.439, "mean_atom_of_the_channel_faces": {"bonds_to_insulator_anions": 2.0, "bonds_to_insulator_cations": 0.0, "bonds_along_the_face": 0.0, "share_with_under_four_bonds": 0.062}, "largest_force_left_ev_angstrom": 0.173, "quench_ps": 13.8, "structure_from_learned_potential": {"lattice_angstrom": [[11.361, 0.0, 0.0], [0.0, 11.361, 0.0], [0.0, 0.0, 32.723]], "sites_fractional": [["Ge", 0.9748, 0.9677, 0.4343], ["Ge", 0.2725, 0.2699, 0.4244], ["Ge", 0.9894, 0.4791, 0.4372], ["Ge", 0.2494, 0.7679, 0.4329], ["Ge", 0.4855, 0.9551, 0.4451], ["Ge", 0.7477, 0.2871, 0.4374], ["Ge", 0.4808, 0.4913, 0.4403], ["Ge", 0.77, 0.75, 0.4393], ["Ge", 0.1219, 0.3774, 0.3879], ["Ge", 0.3902, 0.1128, 0.3909], ["Ge", 0.1194, 0.8771, 0.3873], ["Ge", 0.3737, 0.6247, 0.3932], ["Ge", 0.61, 0.3871, 0.3903], ["Ge", 0.8617, 0.1258, 0.3974], ["Ge", 0.6266, 0.8671, 0.394], ["Ge", 0.8811, 0.6228, 0.3925], ["Ge", 0.9931, 0.2435, 0.3495], ["Ge", 0.2501, 0.0045, 0.3471], ["Ge", 0.9988, 0.7467, 0.3468], ["Ge", 0.2488, 0.505, 0.3473], ["Ge", 0.5003, 0.2485, 0.3469], ["Ge", 0.746, 0.0002, 0.3499], ["Ge", 0.4992, 0.748, 0.3488], ["Ge", 0.7501, 0.5021, 0.3487], ["Ge", 0.125, 0.125, 0.3038], ["Ge", 0.375, 0.375, 0.3038], ["Ge", 0.125, 0.625, 0.3038], ["Ge", 0.375, 0.875, 0.3038], ["Ge", 0.625, 0.125, 0.3038], ["Ge", 0.875, 0.375, 0.3038], ["Ge", 0.625, 0.625, 0.3038], ["Ge", 0.875, 0.875, 0.3038], ["Ge", 0.0, 0.0, 0.2604], ["Ge", 0.25, 0.25, 0.2604], ["Ge", 0.0, 0.5, 0.2604], ["Ge", 0.25, 0.75, 0.2604], ["Ge", 0.5, 0.0, 0.2604], ["Ge", 0.75, 0.25, 0.2604], ["Ge", 0.5, 0.5, 0.2604], ["Ge", 0.75, 0.75, 0.2604], ["Ge", 0.125, 0.375, 0.217], ["Ge", 0.375, 0.125, 0.217], ["Ge", 0.125, 0.875, 0.217], ["Ge", 0.375, 0.625, 0.217], ["Ge", 0.625, 0.375, 0.217], ["Ge", 0.875, 0.125, 0.217], ["Ge", 0.625, 0.875, 0.217], ["Ge", 0.875, 0.625, 0.217], ["Ge", 0.0, 0.25, 0.1736], ["Ge", 0.25, 0.0, 0.1736], ["Ge", 0.0, 0.75, 0.1736], ["Ge", 0.25, 0.5, 0.1736], ["Ge", 0.5, 0.25, 0.1736], ["Ge", 0.75, 0.0, 0.1736], ["Ge", 0.5, 0.75, 0.1736], ["Ge", 0.75, 0.5, 0.1736], ["Ge", 0.125, 0.125, 0.1302], ["Ge", 0.375, 0.375, 0.1302], ["Ge", 0.125, 0.625, 0.1302], ["Ge", 0.375, 0.875, 0.1302], ["Ge", 0.625, 0.125, 0.1302], ["Ge", 0.875, 0.375, 0.1302], ["Ge", 0.625, 0.625, 0.1302], ["Ge", 0.875, 0.875, 0.1302], ["Ge", 0.9985, 0.0007, 0.0834], ["Ge", 0.2568, 0.2469, 0.0886], ["Ge", 0.0015, 0.4961, 0.0863], ["Ge", 0.2528, 0.7508, 0.0875], ["Ge", 0.5066, 0.9938, 0.0855], ["Ge", 0.7559, 0.2467, 0.0825], ["Ge", 0.5083, 0.4897, 0.0865], ["Ge", 0.7525, 0.7513, 0.085], ["Ge", 0.1351, 0.3695, 0.046], ["Ge", 0.3859, 0.1287, 0.0456], ["Ge", 0.1334, 0.8765, 0.0427], ["Ge", 0.3824, 0.6213, 0.0486], ["Ge", 0.6334, 0.3726, 0.0376], ["Ge", 0.8792, 0.1232, 0.0338], ["Ge", 0.6357, 0.8789, 0.038], ["Ge", 0.8795, 0.6243, 0.0429], ["Ge", 0.0436, 0.2337, 0.9975], ["Ge", 0.2518, 0.0191, 0.0024], ["Ge", 0.0283, 0.729, 0.0021], ["Ge", 0.2479, 0.5118, 0.0051], ["Ge", 0.5143, 0.2294, 0.9962], ["Ge", 0.7356, 0.0155, 0.986], ["Ge", 0.517, 0.7246, 0.004], ["Ge", 0.7454, 0.5201, 0.9957], ["O", 0.9419, 0.0637, 0.8047], ["O", 0.3598, 0.3842, 0.451], ["O", 0.3346, 0.2274, 0.5375], ["O", 0.6843, 0.5187, 0.7966], ["O", 0.506, 0.2325, 0.6014], ["O", 0.9587, 0.8709, 0.5678], ["Al", 0.4825, 0.8016, 0.7477], ["O", 0.3675, 0.1382, 0.6813], ["O", 0.1779, 0.4301, 0.8779], ["O", 0.2992, 0.4754, 0.9558], ["La", 0.8886, 0.5421, 0.7812], ["O", 0.1577, 0.5225, 0.5707], ["O", 0.5639, 0.8626, 0.4811], ["O", 0.913, 0.2656, 0.5479], ["O", 0.6215, 0.7302, 0.7413], ["O", 0.3278, 0.9755, 0.9574], ["O", 0.338, 0.8911, 0.4525], ["La", 0.512, 0.5487, 0.9159], ["O", 0.8863, 0.3485, 0.6592], ["Al", 0.9013, 0.0453, 0.7533], ["O", 0.8881, 0.3707, 0.8222], ["O", 0.4982, 0.8671, 0.7961], ["O", 0.7398, 0.6594, 0.4814], ["O", 0.1694, 0.7203, 0.4748], ["La", 0.8509, 0.7295, 0.9024], ["O", 0.9182, 0.1863, 0.7318], ["O", 0.2366, 0.8155, 0.9029], ["La", 0.7108, 0.8717, 0.6981], ["O", 0.9715, 0.901, 0.8745], ["La", 0.3776, 0.2656, 0.7389], ["O", 0.5995, 0.8658, 0.6313], ["Al", 0.2919, 0.1146, 0.8236], ["O", 0.7654, 0.9711, 0.7564], ["O", 0.4935, 0.4023, 0.8646], ["La", 0.1645, 0.617, 0.9118], ["La", 0.5328, 0.0726, 0.6488], ["O", 0.1509, 0.8204, 0.679], ["O", 0.5076, 0.9954, 0.556], ["O", 0.2571, 0.2638, 0.8107], ["O", 0.6413, 0.8095, 0.554], ["La", 0.5479, 0.1996, 0.5309], ["O", 0.4438, 0.2558, 0.9493], ["La", 0.1356, 0.0007, 0.8987], ["O", 0.0005, 0.9341, 0.7336], ["O", 0.6968, 0.0828, 0.6839], ["O", 0.3227, 0.5662, 0.6235], ["La", 0.5591, 0.6346, 0.5216], ["O", 0.352, 0.4608, 0.7487], ["La", 0.1325, 0.9002, 0.6099], ["La", 0.2527, 0.0565, 0.4999], ["Al", 0.1888, 0.4823, 0.6224], ["O", 0.6379, 0.1048, 0.8449], ["O", 0.555, 0.6038, 0.6636], ["Al", 0.3694, 0.8487, 0.9286], ["O", 0.781, 0.4927, 0.7185], ["O", 0.6189, 0.6164, 0.9833], ["La", 0.0465, 0.6845, 0.5299], ["O", 0.1692, 0.7019, 0.8014], ["La", 0.2447, 0.2912, 0.9187], ["O", 0.1385, 0.6186, 0.988], ["La", 0.2322, 0.3973, 0.5161], ["La", 0.6681, 0.3369, 0.8325], ["La", 0.9008, 0.5454, 0.6653], ["La", 0.6395, 0.7093, 0.8197], ["La", 0.8453, 0.0825, 0.8711], ["O", 0.9876, 0.6783, 0.7279], ["O", 0.8863, 0.6071, 0.5787], ["Al", 0.6222, 0.9359, 0.5237], ["O", 0.8017, 0.4993, 0.9472], ["La", 0.0639, 0.2645, 0.6794], ["O", 0.9766, 0.5886, 0.8865], ["La", 0.5163, 0.4412, 0.6218], ["La", 0.5833, 0.0532, 0.7796], ["La", 0.3376, 0.4709, 0.8261], ["La", 0.4115, 0.7432, 0.6584], ["La", 0.7416, 0.2795, 0.7058], ["O", 0.7277, 0.045, 0.5256], ["O", 0.1538, 0.0545, 0.5612], ["O", 0.7718, 0.2648, 0.8902], ["O", 0.4393, 0.7243, 0.5785], ["La", 0.0143, 0.8453, 0.8076], ["O", 0.0453, 0.0195, 0.4788], ["O", 0.8692, 0.3833, 0.4515], ["O", 0.3534, 0.6181, 0.8787], ["O", 0.3678, 0.5435, 0.5327], ["La", 0.9314, 0.3857, 0.898], ["O", 0.6109, 0.1139, 0.976], ["Al", 0.0074, 0.8097, 0.7001], ["O", 0.2146, 0.3307, 0.626], ["O", 0.4545, 0.6331, 0.8018], ["La", 0.9297, 0.0741, 0.5361], ["O", 0.4339, 0.7378, 0.9581], ["O", 0.1988, 0.9845, 0.8282], ["O", 0.3635, 0.7242, 0.7268], ["O", 0.8927, 0.7997, 0.6624], ["O", 0.6352, 0.4784, 0.5606], ["O", 0.0321, 0.1741, 0.8824], ["O", 0.0502, 0.3261, 0.9548], ["O", 0.5931, 0.2613, 0.767], ["La", 0.8005, 0.78, 0.5954], ["O", 0.8797, 0.8565, 0.4575], ["La", 0.5634, 0.5294, 0.7333], ["O", 0.3702, 0.9271, 0.6197], ["La", 0.52, 0.0866, 0.9029], ["O", 0.6572, 0.6543, 0.8867], ["O", 0.1374, 0.0787, 0.6528], ["O", 0.4999, 0.9186, 0.7115], ["O", 0.4687, 0.083, 0.4762], ["O", 0.3793, 0.0859, 0.7797], ["La", 0.0517, 0.2592, 0.7948], ["Al", 0.306, 0.6338, 0.5722], ["Al", 0.4984, 0.8676, 0.5873], ["O", 0.2004, 0.7496, 0.5691], ["O", 0.8525, 0.7263, 0.8205], ["O", 0.5529, 0.3564, 0.6846], ["O", 0.7628, 0.9753, 0.9352], ["O", 0.1724, 0.1887, 0.7334], ["O", 0.9937, 0.7743, 0.9531], ["O", 0.1007, 0.5083, 0.6656], ["La", 0.829, 0.4269, 0.5308], ["O", 0.0338, 0.5005, 0.4891], ["O", 0.4626, 0.8973, 0.8899], ["La", 0.292, 0.159, 0.6058], ["O", 0.1518, 0.1232, 0.9764], ["La", 0.2355, 0.0073, 0.7123], ["O", 0.063, 0.4373, 0.7575], ["La", 0.3365, 0.7908, 0.8338], ["La", 0.1864, 0.5946, 0.7359], ["O", 0.3281, 0.129, 0.8771], ["O", 0.1911, 0.2292, 0.4685], ["O", 0.6898, 0.2899, 0.4873]]}, "structure_after_r2scan": {"lattice_angstrom": [[11.361, 0.0, 0.0], [0.0, 11.361, 0.0], [0.0, 0.0, 32.723]], "sites_fractional": [["Ge", 0.9747, 0.9622, 0.4359], ["Ge", 0.2664, 0.2724, 0.4271], ["Ge", 0.9864, 0.4796, 0.4372], ["Ge", 0.2539, 0.7672, 0.433], ["Ge", 0.4879, 0.9573, 0.4463], ["Ge", 0.7486, 0.2837, 0.4374], ["Ge", 0.4788, 0.4883, 0.4424], ["Ge", 0.7641, 0.7504, 0.4394], ["Ge", 0.1205, 0.38, 0.3871], ["Ge", 0.379, 0.122, 0.3892], ["Ge", 0.1191, 0.8736, 0.3883], ["Ge", 0.3763, 0.6245, 0.3938], ["Ge", 0.6094, 0.3848, 0.3914], ["Ge", 0.8646, 0.1229, 0.3986], ["Ge", 0.6244, 0.8701, 0.3917], ["Ge", 0.8772, 0.6227, 0.3913], ["Ge", 0.9929, 0.2427, 0.3497], ["Ge", 0.2478, 0.0005, 0.3473], ["Ge", 0.9982, 0.7462, 0.3466], ["Ge", 0.2516, 0.5066, 0.3476], ["Ge", 0.5021, 0.2485, 0.3472], ["Ge", 0.7485, 0.002, 0.3495], ["Ge", 0.4976, 0.747, 0.3482], ["Ge", 0.7476, 0.499, 0.3484], ["Ge", 0.125, 0.125, 0.3038], ["Ge", 0.375, 0.375, 0.3038], ["Ge", 0.125, 0.625, 0.3038], ["Ge", 0.375, 0.875, 0.3038], ["Ge", 0.625, 0.125, 0.3038], ["Ge", 0.875, 0.375, 0.3038], ["Ge", 0.625, 0.625, 0.3038], ["Ge", 0.875, 0.875, 0.3038], ["Ge", 0.0, 0.0, 0.2604], ["Ge", 0.25, 0.25, 0.2604], ["Ge", 0.0, 0.5, 0.2604], ["Ge", 0.25, 0.75, 0.2604], ["Ge", 0.5, 0.0, 0.2604], ["Ge", 0.75, 0.25, 0.2604], ["Ge", 0.5, 0.5, 0.2604], ["Ge", 0.75, 0.75, 0.2604], ["Ge", 0.125, 0.375, 0.217], ["Ge", 0.375, 0.125, 0.217], ["Ge", 0.125, 0.875, 0.217], ["Ge", 0.375, 0.625, 0.217], ["Ge", 0.625, 0.375, 0.217], ["Ge", 0.875, 0.125, 0.217], ["Ge", 0.625, 0.875, 0.217], ["Ge", 0.875, 0.625, 0.217], ["Ge", 0.0, 0.25, 0.1736], ["Ge", 0.25, 0.0, 0.1736], ["Ge", 0.0, 0.75, 0.1736], ["Ge", 0.25, 0.5, 0.1736], ["Ge", 0.5, 0.25, 0.1736], ["Ge", 0.75, 0.0, 0.1736], ["Ge", 0.5, 0.75, 0.1736], ["Ge", 0.75, 0.5, 0.1736], ["Ge", 0.125, 0.125, 0.1302], ["Ge", 0.375, 0.375, 0.1302], ["Ge", 0.125, 0.625, 0.1302], ["Ge", 0.375, 0.875, 0.1302], ["Ge", 0.625, 0.125, 0.1302], ["Ge", 0.875, 0.375, 0.1302], ["Ge", 0.625, 0.625, 0.1302], ["Ge", 0.875, 0.875, 0.1302], ["Ge", 0.9981, 0.0005, 0.0842], ["Ge", 0.2548, 0.2483, 0.0896], ["Ge", 0.0001, 0.4971, 0.087], ["Ge", 0.2512, 0.7513, 0.0883], ["Ge", 0.5053, 0.995, 0.0862], ["Ge", 0.7546, 0.2468, 0.0832], ["Ge", 0.507, 0.4905, 0.0873], ["Ge", 0.7513, 0.7519, 0.0857], ["Ge", 0.1334, 0.3704, 0.047], ["Ge", 0.3817, 0.1287, 0.047], ["Ge", 0.1309, 0.8755, 0.0433], ["Ge", 0.3779, 0.6197, 0.0497], ["Ge", 0.6301, 0.3726, 0.0387], ["Ge", 0.8779, 0.1233, 0.0346], ["Ge", 0.6316, 0.8777, 0.0387], ["Ge", 0.8769, 0.6247, 0.0438], ["Ge", 0.0432, 0.2339, 0.9992], ["Ge", 0.249, 0.0191, 0.0039], ["Ge", 0.0248, 0.7295, 0.0031], ["Ge", 0.2439, 0.512, 0.0058], ["Ge", 0.5088, 0.2301, 0.9981], ["Ge", 0.7299, 0.0171, 0.9883], ["Ge", 0.5121, 0.7232, 0.0059], ["Ge", 0.7406, 0.5211, 0.9978], ["O", 0.938, 0.0653, 0.8059], ["O", 0.3532, 0.3846, 0.4522], ["O", 0.3312, 0.2271, 0.5378], ["O", 0.6781, 0.5213, 0.8014], ["O", 0.5034, 0.2304, 0.602], ["O", 0.9571, 0.8721, 0.5693], ["Al", 0.4776, 0.8064, 0.7492], ["O", 0.3619, 0.1362, 0.6809], ["O", 0.1669, 0.4317, 0.8796], ["O", 0.2949, 0.4761, 0.9568], ["La", 0.8849, 0.544, 0.7878], ["O", 0.1525, 0.5266, 0.5726], ["O", 0.5744, 0.8706, 0.4801], ["O", 0.9273, 0.2704, 0.5469], ["O", 0.6142, 0.7318, 0.7428], ["O", 0.3251, 0.9746, 0.9595], ["O", 0.342, 0.8913, 0.4522], ["La", 0.5031, 0.547, 0.9177], ["O", 0.8764, 0.3513, 0.6615], ["Al", 0.8947, 0.0485, 0.7547], ["O", 0.8809, 0.3665, 0.8256], ["O", 0.4905, 0.8693, 0.7981], ["O", 0.7273, 0.6557, 0.479], ["O", 0.176, 0.7163, 0.4744], ["La", 0.8433, 0.7321, 0.9031], ["O", 0.9123, 0.1887, 0.7333], ["O", 0.2335, 0.8155, 0.9051], ["La", 0.7093, 0.8733, 0.7001], ["O", 0.964, 0.9046, 0.8765], ["La", 0.3754, 0.2678, 0.7375], ["O", 0.5955, 0.8637, 0.6319], ["Al", 0.2861, 0.1129, 0.8246], ["O", 0.7577, 0.9772, 0.7582], ["O", 0.4811, 0.3992, 0.8673], ["La", 0.157, 0.6177, 0.9127], ["La", 0.5298, 0.0688, 0.6495], ["O", 0.1434, 0.8202, 0.6812], ["O", 0.5011, 0.9911, 0.5555], ["O", 0.2471, 0.2623, 0.8152], ["O", 0.6343, 0.8053, 0.5548], ["La", 0.5463, 0.2006, 0.5331], ["O", 0.4383, 0.2562, 0.9517], ["La", 0.1306, 0.9987, 0.9002], ["O", 0.9896, 0.936, 0.7341], ["O", 0.696, 0.0815, 0.6834], ["O", 0.3156, 0.5673, 0.6261], ["La", 0.5562, 0.6239, 0.5254], ["O", 0.3452, 0.4616, 0.7499], ["La", 0.1322, 0.8973, 0.6119], ["La", 0.2532, 0.0554, 0.5016], ["Al", 0.1812, 0.4846, 0.6244], ["O", 0.6332, 0.1053, 0.8467], ["O", 0.5548, 0.5977, 0.6653], ["Al", 0.3665, 0.8486, 0.9304], ["O", 0.7766, 0.4887, 0.7246], ["O", 0.6133, 0.6151, 0.9859], ["La", 0.0446, 0.6923, 0.5295], ["O", 0.1613, 0.706, 0.8032], ["La", 0.2401, 0.2901, 0.9168], ["O", 0.1337, 0.6179, 0.9901], ["La", 0.2235, 0.3953, 0.5196], ["La", 0.6606, 0.3366, 0.8349], ["La", 0.8942, 0.5475, 0.6731], ["La", 0.6297, 0.7117, 0.8227], ["La", 0.8412, 0.0858, 0.8723], ["O", 0.9802, 0.6825, 0.7317], ["O", 0.8813, 0.6132, 0.5708], ["Al", 0.6229, 0.9348, 0.5258], ["O", 0.7973, 0.4983, 0.95], ["La", 0.0561, 0.2626, 0.6794], ["O", 0.9681, 0.5893, 0.8873], ["La", 0.5087, 0.437, 0.6245], ["La", 0.5751, 0.0554, 0.7811], ["La", 0.3287, 0.4701, 0.827], ["La", 0.4137, 0.741, 0.6603], ["La", 0.7353, 0.2776, 0.7075], ["O", 0.728, 0.0434, 0.5314], ["O", 0.1531, 0.0522, 0.5618], ["O", 0.7647, 0.2649, 0.8938], ["O", 0.4352, 0.7191, 0.5799], ["La", 0.006, 0.8491, 0.8083], ["O", 0.0456, 0.0082, 0.4807], ["O", 0.8676, 0.3834, 0.4499], ["O", 0.3466, 0.6175, 0.8803], ["O", 0.3641, 0.5357, 0.5362], ["La", 0.9261, 0.3852, 0.9], ["O", 0.6058, 0.1146, 0.9795], ["Al", 0.0005, 0.8101, 0.7018], ["O", 0.2076, 0.3331, 0.6257], ["O", 0.4458, 0.6334, 0.8027], ["La", 0.9319, 0.0757, 0.5378], ["O", 0.4273, 0.7373, 0.9607], ["O", 0.1935, 0.9828, 0.8293], ["O", 0.3551, 0.7348, 0.7286], ["O", 0.8871, 0.7925, 0.6639], ["O", 0.633, 0.4662, 0.5608], ["O", 0.029, 0.1751, 0.8856], ["O", 0.0483, 0.3259, 0.9569], ["O", 0.586, 0.2652, 0.7693], ["La", 0.7985, 0.7791, 0.5957], ["O", 0.8775, 0.8508, 0.4574], ["La", 0.56, 0.5289, 0.7374], ["O", 0.3657, 0.9217, 0.6207], ["La", 0.5167, 0.0863, 0.9047], ["O", 0.6487, 0.6559, 0.89], ["O", 0.1318, 0.0781, 0.6531], ["O", 0.4996, 0.9232, 0.7135], ["O", 0.4659, 0.0871, 0.4751], ["O", 0.3699, 0.0879, 0.7797], ["La", 0.0468, 0.2614, 0.7955], ["Al", 0.3, 0.6309, 0.574], ["Al", 0.4927, 0.8639, 0.5878], ["O", 0.1997, 0.7508, 0.5686], ["O", 0.842, 0.7324, 0.8246], ["O", 0.542, 0.3514, 0.6871], ["O", 0.7573, 0.9778, 0.9379], ["O", 0.1666, 0.1907, 0.7336], ["O", 0.9898, 0.7741, 0.9544], ["O", 0.0948, 0.5078, 0.6683], ["La", 0.8306, 0.4279, 0.5314], ["O", 0.0283, 0.5041, 0.4884], ["O", 0.4627, 0.8969, 0.893], ["La", 0.2857, 0.1603, 0.6073], ["O", 0.1469, 0.1212, 0.9787], ["La", 0.2313, 0.0074, 0.7134], ["O", 0.0594, 0.446, 0.7628], ["La", 0.328, 0.7909, 0.8348], ["La", 0.182, 0.5991, 0.7377], ["O", 0.3261, 0.1245, 0.878], ["O", 0.1833, 0.2273, 0.4694], ["O", 0.6929, 0.282, 0.4871]]}, "definitions": "The barrier for holes is the channel's valence edge less the insulator's, and that for electrons is the insulator's conduction edge less the channel's. By our own rule, the glass's valence edge passes over one filled level for every 20 anions, which in oxides usually puts it 0.2 to 0.7 eV under the highest, and with nitrogen can put it further. Its conduction edge passes over up to as many empty levels that are spread over fewer than ten atoms.", "run_times": ["r²SCAN and HSE06 on the channel's crystal in our DFT code (8 atoms): 44 s on 16 vCPUs (Intel Xeon).", "melt, quench and vibrations of the glass with PET-MAD, 6 runs (100 atoms): 1,351 to 2,062 s each on 4 vCPUs (AMD EPYC).", "r²SCAN relaxation of the glass in our DFT code, 6 runs (100 atoms): 191 to 629 s each on 16 vCPUs (AMD EPYC, Intel Xeon).", "levels of the glass in our DFT code, once with HSE06 and twice with dielectric-dependent PBE0, 6 runs (100 atoms): 270 to 634 s each on 16 vCPUs (AMD EPYC, Intel Xeon).", "melt and quench of the insulator on the channel with PET-MAD, 10 runs (219 atoms): 540 to 3,823 s each on 16 vCPUs (AMD EPYC, Intel Xeon).", "r²SCAN relaxation of the stack in our DFT code, 10 runs (219 atoms): 347 to 895 s each on 16 vCPUs (AMD EPYC, Intel Xeon)."]}